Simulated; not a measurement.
{"material": "amorphous C₅₈Si₃₆H₆ at 2.728 g/cm³", "family": "covalent amorphous films", "design": {"base": "C", "second": "H", "second_percent": 6, "third": "Si", "third_percent": 36, "fourth": null, "fourth_percent": 0, "packing": 103}, "nominal_atomic_percent": {"C": 58.0, "H": 6.0, "Si": 36.0}, "method": "One cell of this glass, which learned potentials quenched from the melt and DFT then relaxed. One cell's values scatter about the glass's. Springs hindered gas molecules from forming while it was hot, and where there is Si they also hinder any O from bonding to C or H. The density is an input. So fast a quench leaves far more dangling bonds than a real film has, and the composition may really crystallise or unmix. VASP then calculated the cells in r²SCAN+rVV10 at one k-point, without spin. A cell counts as relaxed if no force is over 0.15 eV/Å. A learned potential proposes how the ions follow a strain or a field, and directions in which it slides are pinned. That can leave one cell's modulus a fifth too high. The moduli are Voigt's averages, an upper bound. Neighbours are counted within 0.4 Å of the sum of their covalent radii but not across four-membered rings, and their means are over the atoms other than hydrogen. The mean bond length averages each kind of bond's median, and leaves out bonds to hydrogen. The formation energy is from the elements' crystals and molecules, whose runs had their own cutoff and k-meshes, with no correction. The electrons' responses are plain r²SCAN's. The spectrum is of independent electrons on a finer mesh, with the empty bands raised by HSE06's shift. The index is at 633 nm, from ε∞ in a finite field, with that spectrum's dispersion. A defect's absorption can pull a cell's index below √ε∞.", "check_against_measurements": {"summary": "Against measurements on deposited films, at their measured densities, this method's mean error, and its root-mean-square error in a change, were: Young's modulus 15% high and 31% (9 cases, and 4 with no value); index 31% high and 76% (10 cases, and 7 with no value); dielectric constant κ 4% low and 23% (13 cases, and 1 with no value). Over amorphous materials of all sorts, they were 1% high and 2% for 50 bond lengths, and 1% high and 13% for 53 coordination numbers. The index did no better than predicting no change. No formation energy or thermal conductivity was compared.", "properties": {"Young's modulus": {"bar": "missed, with an error in a change of 31%, against a bar of 22% and 143% for predicting no change", "least_change_taken_as_resolved": "37%"}, "dielectric constant κ": {"bar": "missed, with an error in a change of 23%, against a bar of 15% and 40% for predicting no change", "least_change_taken_as_resolved": "27%"}, "mean bond length": {"bar": "missed, with an error in a change of 2.7% among films, against a bar of 2% and 22% for predicting no change", "least_change_taken_as_resolved": "4%"}, "mean coordination number": {"bar": "missed, with an error in a change of 13% (15% among films), against a bar of 10% and 69% for predicting no change", "least_change_taken_as_resolved": "17%"}}, "failed": {"refractive index": "an error in a change of 76%, against a bar of 3.5% and 18% for predicting no change"}}, "atoms_in_the_cell": {"C": 60, "H": 6, "Si": 37}, "density_g_per_cm3": 2.728, "youngs_modulus_gpa": 282.082, "mean_coordination": 3.897, "mean_bond_length_angstrom": 1.85, "formation_energy_ev_per_atom": 0.319, "pressure_gpa": -9.072, "bulk_modulus_gpa": 134.348, "shear_modulus_gpa": 122.638, "hse06_gap_between_levels_at_gamma_ev": 0.242, "failures": ["It gave no response to a field. Its gap in r²SCAN is under 0.25 eV, which is too narrow for a finite field."], "structure_from_the_learned_potential": {"cubic_cell_side_angstrom": 10.244, "positions_angstrom": {"C": [[2.02, 0.024, 0.198], [1.552, 6.469, 4.909], [8.85, 0.864, 6.028], [0.408, 5.629, 2.682], [7.343, 6.184, 5.488], [0.094, 1.022, 9.008], [9.918, 2.767, 3.403], [5.656, 8.12, 5.585], [5.548, 0.783, 5.899], [8.085, 7.497, 5.883], [9.449, 9.819, 1.259], [0.189, 6.023, 4.211], [8.886, 8.638, 8.154], [2.612, 9.383, 3.407], [1.604, 1.491, 6.59], [6.996, 8.549, 5.593], [3.701, 10.239, 3.881], [8.469, 4.976, 7.747], [4.025, 1.141, 8.638], [5.139, 8.922, 8.392], [10.102, 3.238, 0.08], [7.4, 0.423, 3.36], [8.325, 7.5, 2.917], [7.011, 3.02, 9.839], [9.94, 5.183, 7.409], [2.097, 1.245, 0.857], [6.78, 2.973, 2.589], [0.344, 4.198, 6.541], [2.954, 9.122, 0.448], [6.993, 8.154, 0.16], [4.075, 1.358, 3.473], [2.735, 6.529, 8.684], [2.961, 8.962, 6.465], [5.502, 5.546, 3.346], [9.927, 1.752, 0.031], [2.616, 5.4, 4.576], [7.618, 4.132, 6.714], [5.553, 5.238, 0.175], [3.115, 6.641, 1.688], [2.273, 3.641, 1.874], [1.15, 10.113, 9.216], [0.42, 7.056, 0.022], [7.898, 4.726, 5.269], [8.241, 5.351, 0.631], [0.235, 9.114, 4.554], [6.111, 4.45, 6.938], [5.268, 3.933, 5.622], [1.032, 3.712, 9.382], [6.379, 5.996, 6.749], [2.655, 2.409, 5.949], [5.839, 0.201, 0.902], [8.277, 7.551, 7.416], [6.36, 8.92, 1.257], [0.715, 1.535, 3.595], [8.995, 1.069, 0.961], [5.138, 6.85, 6.294], [5.455, 8.046, 2.154], [3.9, 2.696, 9.003], [7.521, 6.337, 7.964], [7.204, 0.481, 8.522]], "H": [[8.647, 1.936, 6.081], [3.417, 5.694, 8.895], [3.385, 3.142, 8.139], [1.323, 6.434, 5.989], [9.282, 2.808, 8.006], [7.817, 3.073, 6.811]], "Si": [[3.59, 8.422, 2.121], [2.472, 2.939, 0.079], [0.534, 2.576, 7.849], [6.977, 8.911, 8.799], [10.037, 8.748, 9.756], [6.472, 4.116, 4.1], [5.511, 0.475, 7.701], [2.426, 0.195, 7.663], [7.265, 0.157, 5.201], [4.915, 6.214, 1.658], [5.802, 1.234, 2.553], [2.321, 7.325, 0.124], [7.971, 9.171, 2.241], [4.451, 9.992, 9.871], [1.909, 8.388, 4.909], [4.45, 5.528, 4.969], [0.65, 9.987, 2.852], [3.896, 7.704, 7.553], [2.024, 4.033, 5.749], [2.435, 1.939, 2.611], [9.359, 7.613, 4.467], [6.82, 4.128, 1.087], [0.318, 0.675, 5.271], [5.508, 3.828, 8.996], [0.913, 5.683, 8.838], [8.559, 4.041, 9.537], [0.351, 3.803, 1.969], [7.011, 6.411, 9.914], [8.384, 1.919, 2.681], [2.269, 5.335, 2.638], [8.901, 0.274, 7.821], [4.404, 2.22, 5.35], [4.464, 9.565, 5.434], [9.453, 6.454, 1.519], [7.218, 1.213, 10.176], [6.576, 7.022, 3.674], [9.687, 4.37, 4.847]]}}, "structure_relaxed_by_dft": {"cubic_cell_side_angstrom": 10.244, "positions_angstrom": {"C": [[2.058, 0.043, 0.219], [1.533, 6.506, 4.927], [8.842, 0.843, 6.049], [0.397, 5.653, 2.7], [7.291, 6.214, 5.471], [0.122, 1.016, 9.027], [9.908, 2.777, 3.427], [5.604, 8.156, 5.627], [5.538, 0.82, 5.914], [8.002, 7.535, 5.886], [9.49, 9.807, 1.279], [0.188, 6.039, 4.233], [9.267, 8.561, 8.036], [2.646, 9.381, 3.397], [1.595, 1.525, 6.621], [6.93, 8.569, 5.578], [3.689, 0.019, 3.905], [8.462, 5.023, 7.689], [4.026, 1.168, 8.66], [5.005, 8.947, 8.392], [10.138, 3.21, 0.135], [7.399, 0.407, 3.351], [8.338, 7.472, 2.889], [7.025, 2.967, 9.788], [9.929, 5.154, 7.437], [2.127, 1.258, 0.893], [6.768, 2.957, 2.554], [0.303, 4.255, 6.501], [2.951, 9.11, 0.459], [6.982, 8.106, 0.048], [4.07, 1.384, 3.495], [2.711, 6.526, 8.671], [2.909, 8.995, 6.463], [5.472, 5.522, 3.31], [9.942, 1.737, 0.063], [2.605, 5.43, 4.594], [7.619, 4.151, 6.685], [5.549, 5.189, 0.17], [3.111, 6.638, 1.686], [2.275, 3.66, 1.908], [1.196, 10.123, 9.241], [0.427, 7.012, 0.04], [7.867, 4.765, 5.24], [8.262, 5.299, 0.603], [0.222, 9.138, 4.535], [6.102, 4.45, 6.926], [5.26, 3.938, 5.613], [1.047, 3.72, 9.404], [6.348, 6.001, 6.751], [2.647, 2.432, 5.959], [5.854, 0.185, 0.878], [8.086, 7.706, 7.512], [6.432, 8.901, 1.208], [0.725, 1.552, 3.603], [9.017, 1.053, 0.974], [5.109, 6.861, 6.298], [5.502, 8.016, 2.128], [3.898, 2.703, 9.044], [7.512, 6.304, 7.966], [7.227, 0.33, 8.472]], "H": [[8.643, 1.913, 6.177], [3.422, 5.705, 8.876], [3.354, 3.175, 8.203], [1.302, 6.487, 6.013], [9.268, 2.852, 8.06], [7.835, 3.09, 6.772]], "Si": [[3.63, 8.405, 2.107], [2.483, 2.952, 0.132], [0.547, 2.545, 7.921], [6.855, 8.742, 8.617], [10.096, 8.704, 9.672], [6.444, 4.107, 4.069], [5.502, 0.475, 7.716], [2.429, 0.2, 7.697], [7.248, 0.181, 5.195], [4.903, 6.177, 1.625], [5.815, 1.217, 2.53], [2.309, 7.323, 0.133], [7.991, 9.161, 2.226], [4.437, 9.996, 9.873], [1.882, 8.414, 4.907], [4.455, 5.543, 4.945], [0.62, 10.006, 2.839], [3.829, 7.721, 7.547], [2.036, 4.068, 5.776], [2.438, 1.952, 2.64], [9.331, 7.615, 4.487], [6.836, 4.086, 1.045], [0.302, 0.689, 5.283], [5.506, 3.814, 8.987], [0.905, 5.699, 8.87], [8.597, 3.97, 9.502], [0.351, 3.814, 1.999], [7.021, 6.36, 9.902], [8.381, 1.903, 2.672], [2.256, 5.355, 2.666], [8.96, 0.148, 7.826], [4.407, 2.238, 5.345], [4.431, 9.605, 5.485], [9.453, 6.449, 1.504], [7.222, 1.145, 10.1], [6.585, 6.999, 3.578], [9.654, 4.369, 4.826]]}}, "run_times": ["melt and quenches on learned NEPs in LAMMPS, and an anneal on PET-MAD-S 1.6, 6 runs (102 to 103 atoms): 4,833 to 6,690 s each on 4 vCPUs (AMD EPYC).", "r²SCAN+rVV10 relaxation in VASP, 5 runs (102 to 103 atoms): 239 to 985 s each on 16 vCPUs (AMD EPYC, Intel Xeon).", "r²SCAN response to a field in VASP, with no result, 2 runs: 31 to 60 s each on 16 vCPUs (AMD EPYC, Intel Xeon).", "r²SCAN+rVV10 elastic constants in VASP, 5 runs (102 to 103 atoms): 583 to 847 s each on 16 vCPUs (AMD EPYC, Intel Xeon).", "HSE06 levels in VASP, 3 runs (102 to 103 atoms): 104 to 704 s each on 16 vCPUs (AMD EPYC).", "r²SCAN optical spectrum in VASP, 3 runs (102 to 103 atoms): 338 to 948 s each on 16 vCPUs (AMD EPYC).", "r²SCAN response to a field in VASP (103 atoms): 1,594 s on 16 vCPUs (AMD EPYC).", "r²SCAN+rVV10 force constants in VASP (103 atoms): 349 s on 16 vCPUs (Intel Xeon)."]}